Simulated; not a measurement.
{"formula": "SrYON", "space_group": "Pbcm", "property": "spin–orbit splittings at the band edges", "method": {"name": "r²SCAN with spin–orbit coupling", "program": "dft", "known_error": "In our tests on 11 semiconductors with no atom heavier than tellurium, r²SCAN's split-off energies were typically 5% under the measured ones (in Carrier and Wei, arXiv:cond-mat/0403409), while its gaps are usually too narrow, and its spin splittings have had only one test against measurement (Sakano et al., arXiv:1205.3005)."}, "notes": ["The bands, and so the gap, were made self-consistent with spin–orbit coupling, with no atom moved.", "The crystal has an inversion, which with time reversal keeps every level twofold, so no band's spins are split.", "The remaining notes are on the crystal's structure and ground state.", "The gap in r²SCAN is typically 20 to 30% too narrow, by our tests."], "values": {"r²SCAN_gap_without_the_coupling_eV": 1.68, "r²SCAN_gap_with_the_coupling_eV": 1.68, "valence_top_at": "Γ", "conduction_bottom_at": "Γ", "valence_spin_splitting_meV": 0, "valence_spin_splitting_coefficient_α_eV_Å": 0, "conduction_spin_splitting_meV": 0, "conduction_spin_splitting_coefficient_α_eV_Å": 0}, "structure": {"cell": {"a": 8.263, "b": 7.207, "c": 5.001}, "sites": [["Sr", "4d", 0.131, 0.0858, 0.25], ["Y", "4d", 0.3831, 0.5877, 0.25], ["O", "4d", 0.1419, 0.434, 0.25], ["N", "4d", 0.3904, 0.9058, 0.25]], "relaxed_in": "r²SCAN", "starting_structure": "a calculated one from the Open Quantum Materials Database"}, "ground_state": {"method": "r²SCAN", "program": "dft", "energy_above_hull_meV_per_atom": 128, "magnetic_order": "none"}, "notes_on_the_results": {"notes": ["Without the coupling, neither edge is a threefold level that lies clear of the other bands, so no split-off energy is given."]}, "run_times": {"this_property": ["r²SCAN+SOC single point with band energies (16 atoms, 36 k-points, with a search for the band edges over many further k-points): 13 s on 16 vCPUs (AMD EPYC)."]}}